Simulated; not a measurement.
{"formula": "Cu3Zn2Ga", "space_group": "Cmmm", "property": "optical response and colour of a metal", "method": {"name": "r²SCAN", "program": "dft", "known_error": "In our tests on 21 metals, its reflectance near 633 nm missed the measured one by 4 percentage points in the median, but by 19 to 28 in copper, TiN and AuAl₂, and in an earlier test by 38 in VN."}, "notes": ["The spectrum is that of independent particles, without local fields or spin–orbit coupling. The free electrons' damping isn't calculated, but taken as 0.1 eV. The transitions between bands are smeared by 0.1 eV, and their lifetimes, which would smooth peaks and dips, are left out.", "A reflectance is a flat surface's at normal incidence, and the colour is that of its mirror reflection in daylight. They and ε are means over polarisations. The film is free-standing and has that mean ε, and the sunlight is AM1.5G. The sphere is far smaller than the wavelength, and a value for a range is a mean over photon energy. The dip is the lowest clear local minimum from 390 to 750 nm, and its place is only rough.", "r²SCAN puts the filled d bands of Cu too high, so any transitions from them begin too low, in a true metal by some tenths of an eV.", "The lowest plasmon is taken as the first energy at which ε₁ rises through zero with an ε₂ under 2, or under 5 if that zero is sharp. The strongest peak of energy loss can lie far higher. Over 8 eV ε₁ often grazes zero, so the plasmon can be many eV wide, and another zero could have counted. Its energy hasn't been tested against measurement."], "structure": {"cell": {"a": 4.093, "b": 12.291, "c": 3.015}, "sites": [["Cu", "2a", 0, 0, 0], ["Cu", "4i", 0, 0.3339, 0], ["Zn", "4j", 0, 0.1686, 0.5], ["Ga", "2c", 0.5, 0, 0.5]], "relaxed_in": "r²SCAN", "starting_structure": "a calculated one from the Alexandria database"}, "values": {"unscreened_plasma_energy_of_free_electrons_eV": 8.67, "least_unscreened_plasma_energy_over_polarisations_eV": 8.32, "polarisation_of_plasmon_and_onset": "none, as they are those of the mean ε", "lowest_plasmon_eV": 13.89, "interband_onset_eV": null, "reflectance_percent": {"450 nm": 59, "550 nm": 57, "633 nm": 60, "650 nm": 62}, "permittivity_at_633_nm": {"ε1": -7.2, "ε2": 13}, "dip_in_reflectance": {"wavelength_nm": 570, "reflectance_percent": 56}, "interband_ε2": {"0.5 eV": 31, "0.75 eV": 13, "1 eV": 5.0, "1.25 eV": 6.0, "1.5 eV": 8.5, "2 eV": 13, "3 eV": 14, "5 eV": 5.9}, "plasmonic_quality_−ε1/ε2_at_633_nm": 0.54, "colour_CIELAB": {"L*": 80, "a*": 2, "b*": -2, "C*": 2}, "sunlight_absorbed_by_an_opaque_piece_percent": 25, "daylight_through_a_10_nm_film_percent": 26, "width_of_hyperbolic_range_eV": 0.0, "absorption_of_a_small_sphere_in_water_um2_per_um3": {"400 to 700 nm": 16, "700 to 1350 nm": 3.2}, "mean_interband_ε2_from_800_to_2500_nm": 9.7}, "ground_state": {"method": "r²SCAN", "program": "dft", "energy_above_hull_meV_per_atom": 28, "magnetic_order": "none"}, "notes_on_the_results": {"notes": ["The free electrons' plasma energy is 8.67 eV (8.8 along a, 8.3 along b and 8.8 along c). With the transitions between bands, the lowest plasmon lies at 13.89 eV, where the mean ε₁ rises through zero and ε₂, with the free electrons' part, is 0.90.", "Up to 8 eV, the mean ε₂ of the transitions between bands has a local peak of 17 at 2.4 eV. It is already over 1 at 0.3 eV, the lowest energy that is looked at, so no onset is given. A clear window, in which it stays under 1 just above the plasmon, is looked for only where the plasmon lies under 5 eV.", "At 633 nm, depending on the polarisation, it reflects 56% along a, 62% along b and 62% along c, a contrast of 6 points.", "The absorption of a small sphere of it in water has no strong, clear peak between 0.5 and 5 eV, but rises to 89 μm² per μm³ by 5 eV. The sphere's plasmon needs ε₁ near −3.5 and a small ε₂."]}, "run_times": {"this_property": ["r²SCAN single point with independent-particle optics (6 atoms, 756 k-points, 378-point k-mesh for the optics, 73 bands, k·p interpolation between the k-points): 55 s on 4 vCPUs (AMD EPYC)."]}}